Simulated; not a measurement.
{"material": "amorphous Zn₅₈In₄₂ oxide", "family": "amorphous oxide semiconductors", "design": {"base": "Zn", "second": "In", "second_percent": 42, "third": null, "third_percent": 0, "fourth": null, "fourth_percent": 0}, "nominal_atomic_percent": {"In": 19.0, "O": 54.75, "Zn": 26.24}, "method": "One cell of this glass, which learned potentials quenched from the melt and DFT then relaxed. One cell's values scatter about the glass's. Springs kept the hot anions from pairing. So fast a quench leaves more disorder than a real glass has, and the composition may really crystallise or unmix. VASP then calculated the cells in r²SCAN+rVV10 at one k-point, without spin. A cell counts as relaxed if no force is over 0.15 eV/Å. A learned potential proposes how the ions follow a strain or a field, and directions in which it slides are pinned. That can leave one cell's modulus a fifth too high. The moduli are Voigt's averages, an upper bound. Neighbours are counted within 1.32 times the cation's usual distance to its three nearest anions, and their means are over the cations. The mean bond length averages each kind of bond's median. The formation energy is from the elements' crystals and molecules, whose runs had their own cutoff and k-meshes, with no correction. The electrons' responses are plain r²SCAN's. ε∞ is from our DFT code, by perturbation theory on a 3×3×3 mesh, with the cells as VASP had relaxed them. The ions' part of κ is VASP's, with Born charges from a finite field at one k-point. The spectrum is VASP's, of independent electrons on a 3×3×3 mesh, with the empty bands raised by HSE06's shift. Tauc's line is fitted where α is 30,000 to 200,000 per cm, and no gap is given where it ends well below the cells' lowest transitions. The index is at 633 nm, from our DFT code's ε∞, with that spectrum's dispersion.", "check_against_measurements": {"summary": "Against measurements on dense films and bulk glasses of oxides and oxynitrides, this method's mean error, and its root-mean-square error in a change, were: density 1% low and 5% (45 cases); Young's modulus 18% low and 21% (29 cases); index 1% high and 3% (34 cases); dielectric constant κ 3% low and 37% (76 cases); Tauc gap 13% low and 23% (31 cases, and 1 with no value). Over amorphous materials of all sorts, they were 1% high and 2% for 50 bond lengths, and 1% high and 13% for 53 coordination numbers. No formation energy or thermal conductivity was compared. Those cases had ε∞ from VASP's finite field at one k-point, so the index and κ with our DFT code's ε∞ haven't been compared with measurements.", "properties": {"density": {"bar": "met", "least_change_taken_as_resolved": "12%"}, "Young's modulus": {"bar": "missed, with an error in a change of 21% (23% among films), against a bar of 11% and 64% for predicting no change", "least_change_taken_as_resolved": "26%"}, "refractive index": {"bar": "missed, with an error in a change of 4.1% among films, against a bar of 3.5% and 19% for predicting no change", "least_change_taken_as_resolved": "7%"}, "dielectric constant κ": {"bar": "missed, with an error in a change of 37% (45% among films), against a bar of 15% and 90% for predicting no change", "least_change_taken_as_resolved": "57%"}, "mean bond length": {"bar": "missed, with an error in a change of 2.7% among films, against a bar of 2% and 22% for predicting no change", "least_change_taken_as_resolved": "4%"}, "mean coordination number": {"bar": "missed, with an error in a change of 13% (15% among films), against a bar of 10% and 69% for predicting no change", "least_change_taken_as_resolved": "17%"}}}, "atoms_in_the_cell": {"In": 20, "O": 57, "Zn": 27}, "density_g_per_cm3": 6.303, "youngs_modulus_gpa": 105.864, "mean_coordination": 4.617, "mean_bond_length_angstrom": 2.057, "formation_energy_ev_per_atom": -1.647, "static_dielectric_constant": 15.885, "refractive_index": 2.261, "bulk_modulus_gpa": 122.171, "shear_modulus_gpa": 39.048, "electronic_dielectric_constant": 4.617, "hse06_gap_between_levels_at_gamma_ev": 1.938, "failures": [], "structure_from_the_learned_potential": {"cubic_cell_side_angstrom": 10.972, "positions_angstrom": {"In": [[10.674, 9.969, 6.061], [9.533, 1.09, 9.237], [1.52, 7.178, 5.626], [1.348, 2.131, 6.808], [5.817, 0.395, 4.343], [8.148, 1.08, 6.34], [5.754, 8.278, 10.163], [7.246, 3.831, 4.048], [4.095, 5.097, 5.78], [7.054, 3.388, 8.081], [10.857, 1.652, 3.853], [8.988, 10.111, 2.884], [10.853, 4.118, 9.67], [1.469, 9.692, 8.689], [0.073, 7.084, 0.137], [7.182, 1.26, 0.956], [7.971, 4.072, 0.476], [7.162, 6.898, 2.325], [4.803, 4.072, 1.891], [9.815, 4.351, 6.354]], "O": [[7.434, 7.861, 0.335], [4.269, 10.856, 3.034], [6.441, 9.738, 5.457], [1.658, 0.654, 4.233], [7.025, 10.727, 2.452], [5.419, 6.837, 6.169], [6.305, 1.351, 7.564], [5.084, 4.097, 7.5], [3.138, 2.869, 2.756], [2.886, 3.229, 6.017], [9.513, 0.133, 4.702], [6.422, 5.296, 1.212], [3.205, 8.756, 5.136], [9.672, 7.904, 9.682], [6.852, 2.798, 10.139], [8.521, 7.554, 6.622], [0.197, 3.574, 2.908], [1.348, 3.093, 0.163], [0.674, 2.412, 8.675], [3.511, 9.581, 8.021], [10.656, 2.61, 5.666], [10.298, 9.153, 1.327], [0.198, 10.899, 9.813], [4.406, 6.972, 9.336], [5.27, 4.416, 4.012], [0.365, 6.442, 2.086], [10.664, 5.872, 5.145], [10.232, 0.839, 2.026], [8.362, 5.517, 3.482], [8.92, 2.474, 7.754], [0.126, 8.534, 4.58], [9.562, 2.718, 10.669], [7.884, 2.858, 2.161], [1.748, 8.3, 10.24], [7.162, 1.879, 4.756], [6.194, 9.23, 8.394], [9.082, 10.522, 7.426], [7.054, 5.561, 8.793], [3.782, 1.4, 8.951], [10.176, 5.318, 8.094], [8.212, 0.057, 10.568], [4.254, 4.134, 10.578], [2.663, 5.908, 4.35], [4.748, 9.647, 0.287], [9.493, 5.428, 0.026], [4.208, 0.906, 5.679], [7.737, 4.426, 6.14], [5.309, 7.818, 2.96], [1.27, 5.67, 10.055], [2.254, 0.279, 0.578], [2.366, 8.648, 2.294], [0.529, 8.369, 7.278], [1.337, 0.037, 6.932], [2.8, 6.459, 7.148], [8.38, 8.215, 3.401], [3.191, 5.465, 1.768], [5.189, 1.968, 1.159]], "Zn": [[2.443, 6.763, 9.035], [9.269, 7.258, 4.794], [0.495, 8.229, 2.729], [8.26, 6.517, 9.925], [3.435, 7.053, 2.829], [0.371, 10.758, 0.792], [4.894, 2.359, 10.207], [5.098, 5.181, 9.226], [5.249, 8.313, 4.877], [8.836, 9.266, 10.794], [10.246, 5.282, 3.154], [10.77, 2.635, 1.22], [5.43, 9.579, 2.062], [2.869, 9.334, 0.512], [1.977, 4.507, 3.04], [5.116, 10.877, 8.405], [4.344, 7.859, 7.481], [3.152, 10.363, 6.251], [3.475, 1.204, 1.738], [7.111, 6.178, 6.859], [3.138, 2.013, 4.44], [4.446, 2.247, 7.159], [7.527, 9.209, 7.012], [2.6, 10.003, 3.675], [2.496, 4.643, 0.175], [10.036, 7.236, 7.87], [1.986, 1.598, 9.994]]}}, "structure_relaxed_by_dft": {"cubic_cell_side_angstrom": 10.943, "positions_angstrom": {"In": [[10.648, 9.942, 6.049], [9.513, 1.087, 9.2], [1.519, 7.16, 5.607], [1.345, 2.131, 6.795], [5.799, 0.398, 4.324], [8.11, 1.052, 6.324], [5.741, 8.22, 10.142], [7.223, 3.825, 4.038], [4.076, 5.082, 5.766], [7.036, 3.379, 8.053], [10.83, 1.638, 3.84], [8.968, 10.084, 2.876], [10.822, 4.113, 9.654], [1.473, 9.678, 8.673], [0.074, 7.083, 0.155], [7.17, 1.262, 0.954], [7.939, 4.077, 0.465], [7.152, 6.89, 2.311], [4.779, 4.06, 1.886], [9.787, 4.334, 6.338]], "O": [[7.426, 7.84, 0.341], [4.26, 10.824, 3.02], [6.448, 9.731, 5.449], [1.656, 0.65, 4.224], [7.01, 10.706, 2.452], [5.401, 6.817, 6.143], [6.289, 1.326, 7.564], [5.073, 4.086, 7.48], [3.112, 2.87, 2.737], [2.872, 3.236, 5.999], [9.482, 0.136, 4.698], [6.394, 5.285, 1.222], [3.198, 8.732, 5.124], [9.659, 7.892, 9.647], [6.823, 2.805, 10.101], [8.509, 7.527, 6.603], [0.176, 3.552, 2.902], [1.337, 3.089, 0.169], [0.655, 2.413, 8.65], [3.508, 9.558, 8.005], [10.634, 2.603, 5.645], [10.282, 9.09, 1.317], [0.19, 10.869, 9.789], [4.378, 6.942, 9.315], [5.241, 4.39, 4.012], [0.396, 6.39, 2.092], [10.654, 5.852, 5.142], [10.196, 0.809, 2.017], [8.333, 5.517, 3.491], [8.895, 2.464, 7.716], [0.128, 8.519, 4.57], [9.516, 2.715, 10.63], [7.872, 2.863, 2.16], [1.741, 8.282, 10.216], [7.135, 1.881, 4.747], [6.175, 9.16, 8.371], [9.067, 10.485, 7.423], [7.029, 5.552, 8.781], [3.751, 1.392, 8.918], [10.108, 5.297, 8.09], [8.184, 0.066, 10.53], [4.228, 4.108, 10.556], [2.657, 5.899, 4.334], [4.756, 9.632, 0.26], [9.469, 5.433, 0.049], [4.198, 0.913, 5.664], [7.709, 4.412, 6.122], [5.309, 7.802, 2.949], [1.251, 5.668, 10.025], [2.25, 0.27, 0.572], [2.363, 8.629, 2.28], [0.554, 8.347, 7.256], [1.331, 0.043, 6.921], [2.79, 6.419, 7.122], [8.364, 8.199, 3.384], [3.195, 5.472, 1.754], [5.184, 1.96, 1.163]], "Zn": [[2.422, 6.749, 8.998], [9.237, 7.225, 4.778], [0.504, 8.189, 2.733], [8.258, 6.509, 9.875], [3.439, 7.045, 2.824], [0.38, 10.702, 0.79], [4.874, 2.338, 10.173], [5.075, 5.153, 9.214], [5.247, 8.299, 4.865], [8.814, 9.251, 10.75], [10.207, 5.261, 3.148], [10.721, 2.623, 1.213], [5.429, 9.558, 2.04], [2.883, 9.302, 0.5], [1.945, 4.525, 3.017], [5.113, 10.828, 8.373], [4.335, 7.839, 7.464], [3.138, 10.342, 6.232], [3.457, 1.204, 1.731], [7.084, 6.166, 6.842], [3.137, 2.025, 4.423], [4.428, 2.242, 7.144], [7.52, 9.171, 7.012], [2.588, 9.981, 3.655], [2.479, 4.65, 0.176], [10.034, 7.216, 7.842], [1.98, 1.604, 9.969]]}}, "run_times": ["r²SCAN response to a field in our DFT code, 4 runs (97 to 104 atoms): 32 to 43 s each on one H100."]}